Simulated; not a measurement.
{"formula": "Yb3H8", "space_group": "P-31m", "property": "a calculation that gave no result", "of": {"calculation": "the analysis of the Fermi level"}, "method": {"name": "the analysis of the Fermi level, for the crystal as relaxed in r²SCAN", "program": "dft"}, "notes": ["The remaining notes are on the crystal's structure and ground state.", "The measured crystal that matches it was made under high pressure, and may be only metastable at normal pressure.", "r²SCAN binds trivalent Yb too weakly, by about 0.6 eV for each Yb atom beyond its usual error, and divalent YbCl₂ by 0.4, in our tests against measurement. It also puts Yb's filled 4f levels too high, which narrows the gap of a compound of divalent Yb or closes it.", "r²SCAN can give a metal moments that are too large, or that the real one lacks, and can choose the wrong order."], "caution": "The crystal's structure or ground state is in some doubt; see the notes after the results.", "structure": {"cell": {"a": 6.291, "c": 9.006}, "sites": [["Yb", "1a", 0, 0, 0], ["Yb", "2c", "1/3", "2/3", 0], ["Yb", "6k", 0.3178, 0, 0.3233], ["H", "2e", 0, 0, 0.3756], ["H", "4h", "1/3", "2/3", 0.2552], ["H", "6k", 0.2521, 0, 0.8169], ["H", "6k", 0.3488, 0, 0.5742], ["H", "6k", 0.3506, 0, 0.0794]], "relaxed_in": "r²SCAN", "starting_structure": "a measured one, of the deuterated compound, from the Crystallography Open Database"}, "ground_state": {"method": "r²SCAN", "program": "dft", "energy_above_hull_meV_per_atom": 22, "magnetic_order": "ferrimagnetic", "kind_of_order_is_decided_in_this_method": false}, "notes_on_the_results": {"notes": ["The DFT code has no result, since this run didn't finish.", "The remaining notes are on the crystal's structure and ground state.", "The magnetic order is undecided, since the lowest states are too close to rank with confidence.", "In its magnetic order, a distortion shifts atoms by up to 0.01 Å, which is averaged out in the structure that is given."]}, "run_times": {"this_calculation": ["r²SCAN single point with density of states, with its SCF unconverged, 3 runs (33 atoms, 1,152-point k-mesh for the density of states, spin-polarised): from 16 min (196 k-points) to 2.9 h (600 k-points) on 16 vCPUs (AMD EPYC), summing to 4.6 h.", "r²SCAN single point with density of states (33 atoms, 196 k-points, 1,152-point k-mesh for the density of states, spin-polarised): 38 min on 32 vCPUs (Intel Xeon).", "r²SCAN single point with density of states, out of memory (33 atoms, 600 k-points, 1,152-point k-mesh for the density of states, spin-polarised): 7 s on 32 vCPUs (AMD EPYC).", "Together these used 94 vCPU-hours."]}}